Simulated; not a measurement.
{"formula": "Li4TaNb3O12", "space_group": "R3", "property": "Bader charges", "method": {"name": "r²SCAN, with Bader's analysis of the density", "program": "our DFT code", "known_error": "In our tests on over 100 crystals, our DFT code's and VASP's mean charges of an element differed by 0.01 e in the median, and by about 0.3 e at most, in perchlorates, where our DFT code's match a calculation with all the electrons."}, "notes": ["A Bader charge is not an oxidation state: in a salt it's usually smaller, and in an alloy it also counts how the atoms share the space.", "Our own script averages the atoms' charges, and gives any maximum of the density on a bond between two like atoms of a non-metal or metalloid to those atoms.", "The values leave out spin–orbit coupling.", "The remaining notes are on the crystal's structure and ground state.", "In a wide-gap oxide of Ti, V, Nb, Ta, Mo or W, the gap in r²SCAN is typically 0 to 15% below the measured edge of absorption, by our tests."], "values": {"mean_charges_e": {"Li": 0.91, "Ta": 3.02, "Nb": 2.88, "O": -1.27}, "mean_basin_volumes_Å3": {"Li": 3.1, "Ta": 9.2, "Nb": 9.1, "O": 13.6}}, "structure": {"cell": {"a": 5.137, "c": 27.725}, "sites": [["Li", "3a", 0, 0, 0], ["Li", "3a", 0, 0, 0.248], ["Li", "3a", 0, 0, 0.4984], ["Li", "3a", 0, 0, 0.7486], ["Ta", "3a", 0, 0, 0.3573], ["Nb", "3a", 0, 0, 0.1076], ["Nb", "3a", 0, 0, 0.6077], ["Nb", "3a", 0, 0, 0.8577], ["O", "9b", 0.0099, 0.3783, 0.4732], ["O", "9b", 0.0105, 0.6318, 0.723], ["O", "9b", 0.0101, 0.6316, 0.2232], ["O", "9b", 0.0108, 0.3799, 0.9732]], "relaxed_in": "r²SCAN", "starting_structure": "an ordered model of a disordered alloy, made by putting other elements into a structure from the Materials Project or the Crystallography Open Database and relaxing it with the learned potential PET-OMat"}, "ground_state": {"method": "r²SCAN", "program": "our DFT code", "energy_above_hull_meV_per_atom": 1, "magnetic_order": "none"}, "run_times": {"this_property": ["Our DFT code, r²SCAN single point with Bader charges (20 atoms, 242 k-points): 13 s on 16 vCPUs (AMD EPYC)."]}}